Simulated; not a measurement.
{"formula": "CdZnTe2", "space_group": "Cm", "property": "point defect", "of": {"defect": "In on Cd's site", "site": ["Cd", "2a", 0, 0, 0]}, "method": {"name": "r²SCAN+rVV10 supercell at one k-point, searched from several starting structures in PBEsol, corrected for its size, and set against HSE06's band edges", "program": "VASP 6.6.1, with our DFT code for the band edges and the permittivity, and pydefect 0.10.1 for the correction"}, "notes": ["Charges from +1 to −1 were calculated, in a supercell of 48 atoms whose images lie 10.6 Å apart. There, at one mean-value k-point, away from Γ, VASP relaxed eleven defect structures with PBEsol, and then, with r²SCAN+rVV10, the best at each charge that the defect held. A relaxation stops, often at its first step in the second functional, once it is predicted to gain under 4 meV more in the first or 8 meV in the second, and that gain is counted. One that runs out of steps may have up to 50 meV left. The size correction (after Kumagai and Oba) uses a static permittivity of 10.0 to 10.6 by axis. Of two sites it is on the one that is lowest at a charge of +1, by 0.01 eV in PBEsol. Its other charges were started only there, and on another site its levels may differ.", "The remaining notes are on the crystal's structure and ground state.", "The gap in r²SCAN+rVV10 is typically 20 to 30% too narrow, by our tests.", "With spin–orbit coupling a gap in r²SCAN+rVV10 is usually too narrow, so it needn't be nearer the real one than the gap without."], "caution": "Some of these results are doubtful; see the notes after them.", "values": {"host_band_gap_eV": 1.84, "stable_charges": [1, -1], "further_charges_may_be_stable": true, "transition_levels": [{"charges": "+1/-1", "above_valence_band_eV": 1.6, "below_conduction_band_eV": 0.24}], "formation_energy_with_fermi_level_at_valence_band_top_eV": {"+1": -0.69, "-1": 2.51}, "formation_energy_with_fermi_level_in_mid_gap_eV": 0.23, "growth_for_these_energies": {"favours_the_defect": "most", "chemical_potentials_from_elements_at_0_K_eV": {"In": -0.01, "Cd": -0.16}, "in_equilibrium_with": ["the phases into which the crystal would decompose, in its place", "solid CdTe from the Materials Project", "solid InTe (structure by analogy)"]}}, "structure": {"cell": {"a": 16.469, "b": 4.433, "c": 7.714, "beta": 117.39}, "sites": [["Cd", "2a", 0, 0, 0], ["Cd", "2a", 0.2414, 0, 0.9093], ["Zn", "2a", 0.4921, 0, 0.4873], ["Zn", "2a", 0.7496, 0, 0.4172], ["Te", "2a", 0.0501, 0, 0.6985], ["Te", "2a", 0.3097, 0, 0.3185], ["Te", "2a", 0.5676, 0, 0.248], ["Te", "2a", 0.8088, 0, 0.7966]], "relaxed_in": "r²SCAN+rVV10", "starting_structure": "a calculated one from the Alexandria database"}, "ground_state": {"method": "r²SCAN+rVV10", "program": "our DFT code", "energy_above_hull_meV_per_atom": 19, "magnetic_order": "none"}, "notes_on_the_results": {"notes": ["Aligned by the mean electrostatic potential, HSE06's valence-band top lies 0.23 eV below r²SCAN+rVV10's, and its conduction-band bottom 0.21 eV above r²SCAN+rVV10's, whose gap is 1.40 eV with the supercell's settings. These values leave out spin–orbit coupling, which narrows the ground state's gap by 0.25 eV. Unless it is said below, a deep level stays put while those edges move, so its depth changes by that edge's shift.", "The level (+1/−1) takes more than one electron at once, but there the charge 0 lies 0.06 eV higher with its electron self-trapped (and its self-interaction taken out), so near that a negative U isn't shown.", "At a charge of +1, it has 4 Te at 2.78 Å, where Cd had 4 Te at 2.80 Å. At a charge of −1, it has 6 Te at 2.91 to 3.54 Å, 1 Zn at 3.11 Å and 1 Cd at 3.17 Å, where Cd had 4 Te at 2.80 Å (of which 1 Te is now 4.61 Å away), and lies 2.2 Å off the site.", "These energies put the crystal 19 meV per atom above its competing phases of other formulas, which is within the functional's error, so it is taken as level with them, which narrows the chemical potentials' range or fixes them.", "The following capture's numbers are only for information, and aren't settled, since one of its two states is never stable. At a charge of 0 the defect can capture a hole from the valence-band top, which frees 1.66 eV. The atoms then move, by 4.6 amu^½ Å in mass-weighted distance, and give 0.38 eV to phonons, so the emission peaks at 1.28 eV. Of that relaxation, 0.05 eV is the correction for the cell's size, mostly for the ions' polarisation beyond it. The motion and its forces are only those within the cell. By the forces that set off that motion, the phonons' mean energy is 15 meV, and so the Huang–Rhys factor is 25. That makes the band 0.18 eV wide at half its height in the cold, and 0.34 eV at 300 K. The two states' parabolas cross 1.1 eV up, which is the classical barrier to capture without light. Any error in HSE06's gap passes into these energies. This capture is at the level (+1/0), 1.66 eV above the valence-band top and 0.18 eV below the conduction-band bottom. That isn't among the levels above, since the state at a charge of 0 misses being stable by 0.06 eV where it comes nearest. In that state the electron traps itself. 36% of its orbital is on one In, with 48% in all on four Te nearby. The In's 4 bonds to Te, of 2.78 Å, lengthen by 0.15 Å.", "With the Fermi level at the valence-band top, the formation energy is 0.97 eV at a charge of 0. By these runs that charge is never stable.", "With the Fermi level less than 0.69 eV above the valence-band top its energy is below zero, so it would form until it had pushed the Fermi level back.", "At a charge of −1 it has moved so far that it is really an interstitial beside a vacancy. Only the nearest neighbours are listed, so longer bonds may be left out.", "The remaining notes are on the crystal's structure and ground state.", "Another structure of this formula, one from the Materials Project in space group I-42d, lies 15 meV per atom below the crystal."], "on_the_method": {"known_error": "Twenty donors' levels were 0.15 eV from measured ones on average, but the seven deeper than 0.1 eV were 0.4 off and the worst 1.4; formation energies were 0.5 eV off for Schottky and Frenkel pairs, nearly all in halides, and a like calculation of neutral oxygen vacancies was 0.8 eV off."}}, "run_times": {"this_property": ["Our DFT code, r²SCAN single point, 2 runs (8 atoms): 11 s (45 k-points) and 26 s (160 k-points) on 4 vCPUs (AMD EPYC).", "Our DFT code, r²SCAN single point with band energies, 2 runs (8 atoms, 45 k-points): 12 s (bands at 5 k-points) and 32 s (bands at 92 k-points) on 4 vCPUs (AMD EPYC).", "Our DFT code, HSE06 single point (8 atoms, 72 k-points): 2.5 min on 16 vCPUs (AMD EPYC).", "Our DFT code, r²SCAN single point with band energies (8 atoms, 80 k-points, bands at 4 k-points): 19 s on 4 vCPUs (AMD EPYC).", "Our DFT code, r²SCAN DFPT Γ-point phonons, permittivity and Born charges with their ground state (8 atoms, 96 k-points, 450-point k-mesh for the density and further k-points of its own for the field's response): 2.1 min on 16 vCPUs (AMD EPYC).", "pydefect, finite-size charge corrections, 16 runs: 2 to 4 s each on 4 vCPUs (AMD EPYC), summing to 43 s.", "Its runs, timed or not, include those on the perfect crystal, and any on an element, but not those behind its hull of competing phases."]}}